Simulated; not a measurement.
{"formula": "Sr3Al2Sn4", "space_group": "C2/m", "property": "relaxed structure and formation energy", "method": {"name": "r²SCAN", "program": "dft", "known_error": "On alloys and other crystals with few anions or none in our tests, it missed measured formation enthalpies by 0.05 eV per atom and volumes by 1.5% on average. Its competing phases and elements may have used any of our builds. Put on one zero, their energies agreed within 0.13 meV per atom in nine of ten, but about one magnetic run in fifty ended in another state."}, "notes": ["A learned potential took the relaxation's first steps, and DFT finished it. No distortion of lower symmetry was looked for, except any that an order of spins or orbitals brings, so the crystal may be unstable against one.", "The values with spin–orbit coupling rest on a further run, with no atom moved. All the others leave it out.", "The hull is built from a list of measured and predicted phases of these elements, in the same method. Most of those were relaxed by a learned potential and then loosely by DFT, which in a few left the potential's cell as it was.", "The states at the Fermi level are averaged over about 0.1 eV.", "A label such as Sr1 counts that element's sites, in the structure's order.", "The formation energy is relative to fcc Sr (ferromagnetic in r²SCAN, unlike the real metal; the moments lower that metal by about 8 meV per Sr atom), fcc Al and grey Sn.", "Our list of phases has no other structure of this formula, so none was compared.", "r²SCAN puts grey tin, the reference for Sn, about 0.1 eV per atom too far below white tin, the metal (against the real difference in Mehl et al., arXiv:2010.07168). So a metal's formation energy can be about 0.1 eV too high for each Sn atom, as our fit to measured intermetallics also finds, with a wide scatter. That changes its energy above the hull only where elemental Sn is a competing phase."], "values": {"formation_energy_eV_per_atom": -0.551, "energy_above_hull_meV_per_atom": 4, "cohesive_energy_eV_per_atom": 3.4, "band_gap_eV": 0.0, "states_at_fermi_level_per_eV_per_atom": 0.07, "unenhanced_sommerfeld_coefficient_mJ_per_K2_per_mol_of_atoms": 0.17, "density_g_per_cm3": 4.91, "volume_Å3_per_atom": 29.72, "magnetic_order": "none", "formation_energy_with_spin_orbit_eV_per_atom": -0.552, "band_gap_with_spin_orbit_eV": 0.0, "states_at_fermi_level_with_spin_orbit_per_eV_per_atom": 0.08, "dimensions_of_bonding": 3, "is_polar": false, "nearest_neighbours_Å": {"Al–Sn": 2.74, "Sr–Sn": 3.33}, "neighbours": {"Sr1": "6 Sn (4 at 3.43 and 2 at 3.47 Å) [octahedron, angles 80 to 100°; 2 more Sn at 4.12 Å]", "Sr2": "7 Sn at 3.33 to 3.59 Å, 3 Al (2 at 3.39 and 1 at 3.78 Å) and 1 Sr at 3.78 Å [1 more Sn at 4.08 Å]", "Al": "4 Sn (2 at 2.74, 1 at 2.80 and 1 at 2.86 Å), 3 Sr (2 at 3.39 and 1 at 3.78 Å) and 2 Al at 3.45 Å", "Sn1": "3 Al (2 at 2.74 and 1 at 2.86 Å) and 5 Sr (1 at 3.47, 2 at 3.51 and 2 at 3.59 Å) [1 more Sr at 4.08 Å]", "Sn2": "1 Al at 2.80 Å, 2 Sn at 2.93 Å and 5 Sr (1 at 3.33, 2 at 3.43 and 2 at 3.58 Å) [1 more Sr at 4.12 Å]"}, "lowest_mixture_of_other_formulas": [{"formula": "SrSn", "space_group": "Cmcm", "share_of_atoms": 0.444, "formation_energy_eV_per_atom": -0.795, "structure_is_from": "the Materials Project"}, {"formula": "SrSn2", "space_group": "P6_3mc", "share_of_atoms": 0.333, "formation_energy_eV_per_atom": -0.604, "structure_is_by_analogy": true}, {"formula": "Al", "share_of_atoms": 0.222}], "energy_above_that_mixture_meV_per_atom": 4}, "structure": {"cell": {"a": 13.243, "b": 4.514, "c": 9.515, "beta": 109.86}, "sites": [["Sr", "2a", 0, 0, 0], ["Sr", "4i", 0.387, 0, 0.3137], ["Al", "4i", 0.2921, 0, 0.6457], ["Sn", "4i", 0.1014, 0, 0.3882], ["Sn", "4i", 0.2946, 0, 0.9417]], "relaxed_in": "r²SCAN", "before_relaxation": {"source": "a calculated one, made by putting other elements into a structure from the Materials Project or the Crystallography Open Database and relaxing it with the learned potential PET-OMat", "space_group": "C2/m", "cell": {"a": 12.814, "b": 4.682, "c": 9.548, "beta": 108.98}, "sites": [["Sr", "2a", 0, 0, 0], ["Sr", "4i", 0.3812, 0, 0.3111], ["Al", "4i", 0.2939, 0, 0.6321], ["Sn", "4i", 0.0951, 0, 0.387], ["Sn", "4i", 0.2921, 0, 0.935]]}}, "notes_on_the_results": {"notes": ["The relaxed crystal is itself among the listed phases, one built by analogy with a form of Sr₃Al₂Ge₄.", "No moments survive from a start with parallel spins.", "It has no gap, as the valence and conduction bands overlap, by at least 0.24 eV.", "With spin–orbit coupling it has no gap, as the valence and conduction bands overlap by at least 0.24 eV. Without it there is none, as they overlap by at least 0.24 eV. The two overlaps come from different k-points, so a change in them needn't all be the coupling's."]}, "run_times": {"relaxation_and_ground_state": ["The learned potential PET-MAD, first guess at the structure, which DFT may not use (9 atoms): 16 s on 4 vCPUs (AMD EPYC).", "r²SCAN single point, 2 runs (9 atoms): 9 s (36 k-points, spin-polarised) and 10 s (120 k-points, light settings) on 4 vCPUs (AMD EPYC).", "r²SCAN single point, 2 runs (9 atoms): 7 s (120 k-points, spin-polarised, light settings) and 10 s (400 k-points) on 16 vCPUs (AMD EPYC).", "r²SCAN relaxation, 2 runs (9 atoms): 9 s (81 k-points, 6 steps) and 13 s (144 k-points, 5 steps) on 16 vCPUs (AMD EPYC).", "r²SCAN single point with band energies, 3 runs (9 atoms, 180 k-points): from 8 s (bands at 34 k-points) to 12 s (bands at 270 k-points) on 16 vCPUs (AMD EPYC), summing to 30 s.", "r²SCAN single point with density of states (9 atoms, 81 k-points, 648-point k-mesh for the density of states): 13 s on 16 vCPUs (AMD EPYC).", "r²SCAN+SOC single point with density of states (9 atoms, 81 k-points, 648-point k-mesh for the density of states): 1.9 min on 16 vCPUs (AMD EPYC).", "r²SCAN+SOC single point with band energies (9 atoms, 81 k-points, bands at 14 k-points): 12 s on 16 vCPUs (AMD EPYC).", "Together these used 58 vCPU-minutes."]}}